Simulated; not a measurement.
{"formula": "Ca2NiWO6", "space_group": "P2_1/c", "property": "a calculation that gave no result", "of": {"calculation": "magnetocrystalline anisotropy", "settings": {"functional": "r2SCAN", "self-consistent": false}}, "method": {"name": "magnetocrystalline anisotropy, for the crystal as relaxed in r²SCAN+U (U = 2.4 eV on Ni and 3 eV on W)", "program": "dft"}, "notes": ["The remaining notes are on the crystal's structure and ground state.", "In our tests on oxides of divalent Mn or Ni, the gap in r²SCAN with a U was mostly too narrow, by up to 1.8 eV.", "r²SCAN+U can choose the wrong magnetic order, or give one to a crystal that really has none."], "structure": {"cell": {"a": 5.388, "b": 5.553, "c": 9.351, "beta": 124.8}, "sites": [["Ca", "4e", 0.2348, 0.0535, 0.7476], ["Ni", "2a", 0, 0, 0], ["W", "2d", 0.5, 0, 0.5], ["O", "4e", 0.1682, 0.1942, 0.4559], ["O", "4e", 0.2598, 0.7156, 0.4504], ["O", "4e", 0.3498, 0.0279, 0.2591]], "relaxed_in": "r²SCAN+U (U = 2.4 eV on Ni and 3 eV on W)", "starting_structure": "a measured one from the Crystallography Open Database"}, "ground_state": {"method": "r²SCAN+U", "program": "dft", "energy_above_hull_meV_per_atom": 0, "magnetic_order": "antiferromagnetic"}, "notes_on_the_results": {"notes": ["The anisotropy is not settled, since the spins' response to spin–orbit coupling comes out unstable. An unstable response may be the method's fault, or the calculated collinear order may be no minimum."]}, "run_times": {"this_calculation": ["r²SCAN single point with force-theorem magnetic anisotropy, stopped by an error, 3 runs (40 atoms, 24 k-points, spin-polarised): 61 s to 1.7 min each on 16 vCPUs (AMD EPYC), summing to 4.0 min."]}}